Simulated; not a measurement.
{"formula": "CaAg4ZnIn2", "space_group": "R-3m", "property": "optical response and colour of a metal", "method": {"name": "r²SCAN", "program": "dft", "known_error": "In our tests on 21 metals, its reflectance near 633 nm missed the measured one by 4 percentage points in the median, but by 19 to 28 in copper, TiN and AuAl₂, and in an earlier test by 38 in VN."}, "notes": ["The spectrum is that of independent particles, without local fields or spin–orbit coupling. The free electrons' damping isn't calculated, but taken as 0.1 eV. The transitions between bands are smeared by 0.1 eV, and their lifetimes, which would smooth peaks and dips, are left out.", "A reflectance is a flat surface's at normal incidence, and the colour is that of its mirror reflection in daylight. They and ε are means over polarisations. The film is free-standing and has that mean ε, and the sunlight is AM1.5G. The sphere is far smaller than the wavelength, and a value for a range is a mean over photon energy. The dip is the lowest clear local minimum from 390 to 750 nm, and its place is only rough.", "r²SCAN puts the filled d bands of Ag too high, so any transitions from them begin too low, in a true metal by some tenths of an eV.", "The lowest plasmon is taken as the first energy at which ε₁ rises through zero with an ε₂ under 2, or under 5 if that zero is sharp. The strongest peak of energy loss can lie far higher. Over 8 eV ε₁ often grazes zero, so the plasmon can be many eV wide, and another zero could have counted. Its energy hasn't been tested against measurement."], "values": {"unscreened_plasma_energy_of_free_electrons_eV": 6.58, "least_unscreened_plasma_energy_over_polarisations_eV": 5.79, "polarisation_of_plasmon_and_onset": "across c", "lowest_plasmon_eV": 10.22, "interband_onset_eV": null, "reflectance_percent": {"450 nm": 73, "550 nm": 67, "633 nm": 68, "650 nm": 69}, "permittivity_at_633_nm": {"ε1": -13, "ε2": 17}, "dip_in_reflectance": {"wavelength_nm": 510, "reflectance_percent": 65}, "interband_ε2": {"0.5 eV": 79, "0.75 eV": 42, "1 eV": 26, "1.25 eV": 18, "1.5 eV": 19, "2 eV": 16, "3 eV": 7.5, "5 eV": 3.1}, "plasmonic_quality_−ε1/ε2_at_633_nm": 0.8, "colour_CIELAB": {"L*": 85, "a*": 3, "b*": -3, "C*": 5}, "sunlight_absorbed_by_an_opaque_piece_percent": 25, "daylight_through_a_10_nm_film_percent": 25, "width_of_hyperbolic_range_eV": 0.0, "absorption_of_a_small_sphere_in_water_um2_per_um3": {"400 to 700 nm": 15, "700 to 1350 nm": 3.8}, "mean_interband_ε2_from_800_to_2500_nm": 33}, "structure": {"cell": {"a": 4.695, "c": 25.726}, "sites": [["Ca", "3a", 0, 0, 0], ["Ag", "6c", 0, 0, 0.1355], ["Ag", "6c", 0, 0, 0.3983], ["Zn", "3b", 0, 0, 0.5], ["In", "6c", 0, 0, 0.2505]], "relaxed_in": "r²SCAN", "starting_structure": "a calculated one from the Alexandria database"}, "ground_state": {"method": "r²SCAN", "program": "dft", "energy_above_hull_meV_per_atom": 94, "magnetic_order": "none"}, "notes_on_the_results": {"notes": ["The free electrons' plasma energy is 6.58 eV (6.9 across c and 5.8 along c). The plasmon is given for light polarised across c, where the crystal conducts best. With the transitions between bands, the lowest plasmon lies at 10.22 eV, where that polarisation's ε₁ rises through zero and ε₂, with the free electrons' part, is 1.1.", "For light polarised across c, the ε₂ of the transitions between bands is already over 1 at 0.3 eV, the lowest energy that is looked at, so no onset is given. A clear window, in which it stays under 1 just above the plasmon, is looked for only where the plasmon lies under 5 eV.", "At 633 nm, by axis, ε is −9.3 + 15i across c and −21 + 19i along c. Depending on the polarisation, it reflects 64% across c and 77% along c, a contrast of 13 points.", "The absorption of a small sphere of it in water has no strong, clear peak between 0.5 and 5 eV, but rises to 131 μm² per μm³ by 5 eV. The sphere's plasmon needs ε₁ near −3.5 and a small ε₂."]}, "run_times": {"this_property": ["r²SCAN single point with independent-particle optics (8 atoms, 400 k-points, 117 bands, k·p interpolation between the k-points): 74 s on 4 vCPUs (Intel Xeon)."]}}